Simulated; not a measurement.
{"formula": "BiNbO4", "space_group": "P-1", "property": "point defect", "of": {"defect": "Pb on Bi's site", "site": ["Bi", "2i", 0.2651, 0.1219, 0.6282]}, "method": {"name": "DD-RSH-CAM supercell at one k-point, with the atoms held where r²SCAN left them after a search in PBEsol, and corrected for its size", "program": "VASP 6.6.1, with our DFT code for the band gap and the permittivities, and pydefect 0.10.1 for the correction", "known_error": "Four deep acceptors' levels were 0.4 to 1.2 eV deeper than measured."}, "notes": ["Spin–orbit coupling is left out, and could move a level in the 6p shell of Pb by half an eV or more, though hardly one in its 6s shell.", "Only the nearest neighbours are listed, so longer bonds may be left out.", "The remaining notes are on the crystal's structure and ground state.", "A real form can lie above another if it is made at high pressure or temperature. DFT can also misrank two forms, as r²SCAN puts rutile above anatase, and hcp Co above bcc.", "With spin–orbit coupling a gap in r²SCAN is usually too narrow, so it needn't be nearer the real one than the gap without."], "caution": "The crystal's structure or ground state is in some doubt; see the notes after the results.", "values": {"host_band_gap_eV": 4.45, "stable_charges": [1, -1], "transition_levels": [{"charges": "+1/-1", "above_valence_band_eV": 1.26, "below_conduction_band_eV": 3.19}]}, "structure": {"cell": {"a": 5.543, "b": 7.651, "c": 7.973, "alpha": 77.79, "beta": 89.74, "gamma": 92.86}, "sites": [["Bi", "2i", 0.2169, 0.1667, 0.1264], ["Bi", "2i", 0.2651, 0.1219, 0.6282], ["Nb", "2i", 0.255, 0.6747, 0.1779], ["Nb", "2i", 0.2768, 0.6554, 0.6783], ["O", "2i", 0.0386, 0.8442, 0.6472], ["O", "2i", 0.0626, 0.4534, 0.7177], ["O", "2i", 0.0586, 0.894, 0.1765], ["O", "2i", 0.2011, 0.6704, 0.9515], ["O", "2i", 0.3434, 0.6808, 0.4472], ["O", "2i", 0.4209, 0.448, 0.2286], ["O", "2i", 0.4599, 0.1701, 0.8612], ["O", "2i", 0.4943, 0.104, 0.3219]], "relaxed_in": "r²SCAN", "starting_structure": "a measured one from the Crystallography Open Database"}, "ground_state": {"method": "r²SCAN", "program": "our DFT code", "energy_above_hull_meV_per_atom": 8, "magnetic_order": "none"}, "notes_on_the_results": {"notes": ["Charges from +1 to −1 were calculated, in a supercell of 72 atoms whose images lie 9.7 Å apart. There, at one mean-value k-point, away from Γ, VASP relaxed ten defect structures with PBEsol, and then, with r²SCAN, the best at each charge that the defect held. A relaxation stops, often at its first step in the second functional, once it is predicted to gain under 4 meV more in the first or 8 meV in the second, and that gain is counted. One that runs out of steps may have up to 50 meV left. The size correction (after Kumagai and Oba) uses a static permittivity of 23 to 68 by axis. Of two sites it is on the one that is lowest at a charge of −1, by 0.01 eV in PBEsol. Its other charges were started only there, and on another site its levels may differ.", "VASP then ran DD-RSH-CAM on four of the defect's structures and on the perfect cell, with the atoms held. Those are the states that were stable in r²SCAN or might become so, and the hybrid hasn't tested any other charge. The valence-band top is the perfect cell's highest level, moved by r²SCAN's step from its k-point to the true top, and the gap of 4.5 eV is DD-RSH-CAM's by our DFT code. These values leave out spin–orbit coupling, which narrows the ground state's gap by 0.11 eV. DD-RSH-CAM's share of exact exchange falls from 100% at short range to 17% at long range, which is the inverse of the crystal's electronic permittivity, and is half way between at 0.4 Å. Where a band edge is made of d levels whose shell isn't full, DD-RSH-CAM's gap can be far too wide: by 1 to 3 eV in the monoxides from MnO to NiO (Liu et al., 2020, J. Phys.: Condens. Matter 32, 015502). In our tests it is 0.7 eV too wide in TiO₂, whose shell is empty, and in LiCoO₂, whose cobalt has no moment, it is 6.5 eV where HSE06 gives 4.2.", "As the Fermi level rises through the gap, the defect's charge goes from +1 to −1. (+1/−1) lies 1.26 eV above the valence-band top and 3.19 eV below the conduction-band bottom. It takes more than one electron at once (negative U), and there the charge 0 lies 0.22 eV higher.", "Counting from the valence-band top, the study from r²SCAN's energies, in HSE06's gap of 3.8 eV, has (+1/−1) at 0.96 eV. That puts (+1/−1) 2.89 eV below HSE06's conduction-band bottom.", "At a charge of −1, it has 7 O at 2.37 to 2.82 Å, where Bi had 7 O at 2.21 to 2.78 Å. At a charge of +1, it has 7 O at 2.18 to 2.61 Å, where Bi had 6 O at 2.21 to 2.78 Å.", "The remaining notes are on the crystal's structure and ground state.", "The crystal lies 8 meV per atom above another structure of this formula, a measured one (COD 1532718) in space group Pnna.", "Without spin–orbit coupling, a wide gap in r²SCAN of an oxide of Bi is typically within about 10% of the measured edge of absorption."]}, "run_times": {"this_property": ["Our DFT code, r²SCAN DFPT permittivity and Born charges with their ground state (24 atoms, 30 k-points, further k-points of its own for the field's response): 32 s on 16 vCPUs (AMD EPYC).", "Our DFT code, RPA@r²SCAN dielectric matrix at one q-point with its ground state (24 atoms, 2 k-points, 1,377 empty bands, 150 eV screening cutoff): 46 s on 16 vCPUs (AMD EPYC).", "Our DFT code, DD-RSH-CAM single point (24 atoms, 18 k-points): 1.8 min on 16 vCPUs (AMD EPYC).", "Our DFT code, DD-RSH-CAM's screened stand-in single point with band energies (24 atoms, 18 k-points, bands at 1 k-point): 3.2 min on 16 vCPUs (AMD EPYC).", "Our DFT code, r²SCAN single point (24 atoms, 30 k-points): 16 s on 4 vCPUs (AMD EPYC).", "Our DFT code, HSE06 single point with band energies (24 atoms, 18 k-points, bands at 1 k-point): 85 s on 16 vCPUs (AMD EPYC).", "Our DFT code, r²SCAN single point with band energies (24 atoms, 64 k-points, bands at 4 k-points): 11 s on 16 vCPUs (AMD EPYC).", "Our DFT code, r²SCAN DFPT Γ-point phonons, permittivity and Born charges with their ground state (24 atoms, 30 k-points, further k-points of its own for the field's response): 92 s on 16 vCPUs (AMD EPYC).", "pydefect, finite-size charge corrections, 18 runs: 2 to 5 s each on 4 vCPUs, summing to 53 s.", "Its runs, timed or not, include those on the perfect crystal, and the semilocal search for the defect's structures."]}}